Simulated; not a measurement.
{"formula": "Si(SeO3)2", "space_group": "P2_1/c", "property": "refractive index and optical absorption", "method": {"name": "r²SCAN by independent particles, moved to HSE06's gap, without excitons, local fields, phonons or spin–orbit coupling", "program": "dft", "known_error": "In our tests on 54 crystals with direct gaps over 1.2 eV, it missed the refractive index measured below the gap by 3% on average, while Abbe numbers were about a quarter too high, and absorption near the edge was often only half the measured."}, "notes": ["The onsets share the error of HSE06's gap. In our tests on 19 crystals other than halides to which it gave over 6 eV, HSE06 missed the measured gap, mostly an edge of absorption, by 0.65 eV on average, and was usually too narrow.", "Coordinates of k are in the reciprocal axes of the conventional cell.", "The remaining notes are on the crystal's structure and ground state.", "The gap in r²SCAN is typically 20 to 30% too narrow, by our tests."], "structure": {"cell": {"a": 4.935, "b": 6.751, "c": 8.587, "beta": 124.29}, "sites": [["Si", "2a", 0, 0, 0], ["Se", "4e", 0.3013, 0.165, 0.788], ["O", "4e", 0.1897, 0.0913, 0.2333], ["O", "4e", 0.2688, 0.154, 0.9777], ["O", "4e", 0.2855, 0.7026, 0.5889]], "relaxed_in": "r²SCAN", "starting_structure": "a guess, made by putting other elements into another crystal's structure, and relaxing or resizing it with learned potentials"}, "values": {"refractive_index_at_long_wavelengths": 1.82, "electronic_permittivity": 3.3, "refractive_index_at_589_nm": 1.84, "refractive_index_at_589_nm_by_polarisation": {"along b": 1.81, "nearly perpendicular to the ab plane": 1.82, "at 8° from a": 1.9}, "birefringence_at_long_wavelengths": 0.087, "birefringence_at_589_nm": 0.093, "abbe_number": 43, "onset_of_direct_absorption_at_1_per_μm_eV": 6.27, "onset_above_band_gap_eV": 0.04, "onset_of_direct_absorption_at_10_per_μm_eV": 6.39, "direct_absorption_at_589_nm_per_μm": 0, "efficiency_of_an_ideal_solar_cell_0.5_μm_thick_by_direct_absorption_percent": 0.0}, "ground_state": {"method": "r²SCAN", "program": "dft", "energy_above_hull_meV_per_atom": 13, "magnetic_order": "none"}, "notes_on_the_results": {"notes": ["Every transition is moved up by 1.15 eV, which makes the least direct gap 6.27 eV, as in HSE06. The band gap in HSE06 is 6.23 eV, and without phonons nothing is absorbed between the two.", "The transition across r²SCAN's least direct gap, at a point near k = (0.11, 0.22, −0.06), is weak: its Kane energy 2|p|²/m is 0.69 eV, as a mean over polarisations. The first transition at that point whose mean Kane energy is 1 eV or more lies 1.26 eV higher.", "Some polarisation reaches 1 per μm at 6.27 eV, and at 6.38 eV all of them do, a spread of 0.11 eV. The first polarisation lies at 9° from c and the last nearly perpendicular to the bc plane, 89° apart.", "Up to 13 eV, the mean ε₂, smoothed by 0.1 eV, has peaks of 4.0 at 7.9 eV and 4.1 at 8.7 eV."]}, "run_times": {"this_property": ["HSE06 single point with band energies (18 atoms, 24 k-points, bands at 8 k-points): 18 s on 16 vCPUs (AMD EPYC).", "r²SCAN single point with independent-particle optics (18 atoms, 72 k-points, 36-point k-mesh for the optics, 125 bands, k·p interpolation between the k-points): 53 s on 4 vCPUs (AMD EPYC).", "r²SCAN single point with independent-particle optics (18 atoms, 72 k-points, 1 k-point for the optics, 34 empty bands): 24 s on 4 vCPUs (AMD EPYC).", "Together these used 9.9 vCPU-minutes."]}}